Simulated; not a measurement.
{"step": "SiH3N(CH3)2* → SiH2N(CH3)2* + H*", "covered_by": "C6H6*, 3 in the cell, or 1.8 a nm²", "abbreviations": {"C6H6": "benzene, C6H6"}, "face": "tetragonal MoSi₂(112)", "about": "Part of a network of reactions for the thermal atomic layer deposition of MoSi2 on itself. The slab was cut from the crystal at rev-vdW-DF2's lattice (a = 3.215, c = 7.867 Å), and is 8.3 Å thick, with its lowest 57% of atoms held and Si outermost. In rev-vdW-DF2 it had the lowest surface energy of 19 endings of 9 low-index faces that aren't polar, each in its smallest cell, at chemical potentials midway between those of the film's equilibria with its two neighbouring solids. In rev-vdW-DF2's tests of this slab with Cl, CO and an adatom, a finer k-mesh than the energies' moved an energy of adsorption by up to 0.02 eV (1.8%), a wider cell (where the site was the same) by 0.03 eV (2.3%), and more held layers by 0.09 eV (7.4%), where the percentages are of those energies' mean size. Its outer atoms shift off their symmetric places, in patterns that lie within 0.02 eV a cell of one another. The film is taken to be this form of the crystal, though it may grow in another, or be amorphous.", "method": "Plane-wave PAW DFT in our DFT code. rev-vdW-DF2 made the structures and vibrations, from starts that learned potentials proposed, and r²SCAN+rVV10, optB88-vdW and RPBE are single points on those structures. optB88-vdW is close kin to rev-vdW-DF2, so their agreement shows little. RPBE has no dispersion, so it binds large fragments too weakly, to the slab and to each other. A star marks what is adsorbed. Energies are electronic, with no zero-point energy unless they say so. PET-MAD ran with D3 dispersion. The slab is Mo32Si80, with its lowest 64 atoms held, in a cell of 1.65 nm² by 25 Å, with a dipole correction. Its k-mesh is 2×2 shifted for structures and 2×2 shifted for energies, which are extrapolated from a Gaussian smearing of 0.2 eV. Each energy had a search for lower electronic states. rev-vdW-DF2's also tested for a magnet, and the other methods have spin only where it found one. In a bond or a structure the slab's atoms are marked (s) and the layer's (l), and z is from the slab's highest atom under the layer alone. Atoms count as bonded within 1.22 times the sum of their covalent radii plus 0.1 Å, and hollows of different stacking aren't told apart. Wavenumbers are with the slab held still, so by the reduced mass the stretch of a bond to one of its atoms is too low, by up to about half where that atom is much the lighter. The layer is held still too, so the stretch of a heavy atom's bond to one of its light atoms can be several times too low. The layer's copies are spectators, and whatever the equation names is added to them. Every structure has that same count, which stay whole on the slab but are arranged anew, and its energy is taken against the layer alone, as its own search arranged it, which needn't be the lowest way. What is added can squeeze the spectators into the rest of a small cell, which can cost more than on a wide face at this coverage. Only a metal atom that is added, bare or in a complex, may bond to spectators, and not if one of its ligands is their like. Any other bond to one counts as another species, and so as another step. Whether such a layer would form, or last at a process's temperature, isn't tested here. Each reactant and product is at its lowest found, in a cell of its own with the whole layer. But SiH3N(CH3)2* was sought by landing the free molecule, so a lower form may lie behind a barrier. A path may pass through such a form, and the values still count from the given one.", "the_layer_alone_in_rev-vdW-DF2": {"copies_by_their_bonds": {"C to 1 Si (×2)": 3}}, "search": "The learned potential PET-MAD began 18 scans and 40 guesses with the bonds half made, tried tops in 96 further arrangements of the spectators, and refined the lowest. DFT tried 4 of its lowest paths, and a lower one may exist. Moves between sites, of the spectators too, are taken to be faster than the step.", "known_errors": ["Against 15 barriers of small molecules on Ru, Rh, Ir and NiAl, derived from measurements (three are those of functionals that match molecular beams, one of them RPBE), the mean absolute error was 0.41 eV (46% of the mean size) in rev-vdW-DF2, 0.50 (55%) in r²SCAN+rVV10, 0.35 (39%) in optB88-vdW and 0.16 (18%) in RPBE. On average rev-vdW-DF2 put the 7 from the gas 0.56 eV (77%) too low, the 5 splittings on the surface 0.29 eV (31%) too low and the 3 recombinations 0.28 eV (22%) too high. In rev-vdW-DF2, 29 differences between them of over 0.2 eV (0.87 on average) were 58% off, and 86% had the right sign. So rev-vdW-DF2 missed our pass mark (0.2 eV and 25%, with differences under 50% off and 85% right in sign). RPBE met it. Trends between faces are barely tested. No measured case had a halogen, a precursor or a large ligand, or was on Mo or a silicide.", "That check is of clean faces. Among spectators only two values were checked, water's binding among O on Ru and CO's barrier to burning among O on Rh (with 0.44 of a layer, against the measured 0.5), and the mean absolute error was 0.18 eV (20% of the mean size) in rev-vdW-DF2, 0.33 (37%) in r²SCAN+rVV10, 0.18 (21%) in optB88-vdW and 0.27 (30%) in RPBE. These are too few for a pass.", "A lower arrangement may exist. A fragment that is no step's reactant has seldom had such a start.", "Of 161 random states and tops on covered faces, a search twice as long from another seed found one lower by over 0.1 eV for 29 (18%), by 1.12 eV at most, and only a higher one for 25. It found one for 1 of the 2 that had none.", "In 14 random cases with no spin in the narrower cells, VASP's r²SCAN+rVV10 gave the saddles' heights over their two ends within 0.008 eV of this program's on average (1.0% of their mean size), and 0.04 eV at worst."], "outcome": "The top is a saddle that was converged on DFT's forces, with a negative curvature along its mode. DFT relaxations from its two sides gave the structures before and after it. Those could stop at 0.05 eV/Å, so either may be a shelf and no true minimum.", "top_above_the_reactants_eV": {"covered": {"rev-vdW-DF2": 0.68, "r²SCAN+rVV10": 0.76, "optB88-vdW": 0.71, "RPBE": 0.3, "range": "0.46 eV, 75% of their mean size (0.08 eV without RPBE)"}, "clean": {"rev-vdW-DF2": 0.41, "r²SCAN+rVV10": 0.48, "optB88-vdW": 0.47, "RPBE": 0.45}}, "top_above_the_free_molecule_eV": {"covered": {"rev-vdW-DF2": -0.1, "r²SCAN+rVV10": -0.11, "optB88-vdW": -0.16, "RPBE": 0.91, "range": "1.07 eV, 334% of their mean size (0.06 eV without RPBE)", "signs": "differ, but only by RPBE's"}, "clean": {"rev-vdW-DF2": -0.87, "r²SCAN+rVV10": -0.9, "optB88-vdW": -0.84, "RPBE": 0.22}}, "rise_of_the_top_from_the_clean_face_eV": {"rev-vdW-DF2": 0.77, "r²SCAN+rVV10": 0.8, "optB88-vdW": 0.67, "RPBE": 0.69, "range": "0.13 eV, 18% of their mean size (0.13 eV without RPBE)", "signs": "agree"}, "rates": {"about": "By transition-state theory, at kT/h over the highest in free energy of the top and the two sides, with no tunnelling, diffusion or count of equivalent paths. Where two fragments meet, a constant is per site, and is to be multiplied by both coverages. The adsorbate's atoms vibrate harmonically on a rigid slab, with imaginary modes and those under 50 cm⁻¹ raised to that, which understates the entropy of what is loosely bound. They leave out the layer's own vibrations and the entropy of its arrangements. The products apart have no energy here, so no rise to them is counted.", "°C": [200, 300, 400], "forward": {"rev-vdW-DF2_zero_point_change_to_the_top_eV": -0.1, "rev-vdW-DF2_prefactor_over_the_top_at_300_°C_per_s": "3.5e+13", "log10_rate_constant_per_s": {"rev-vdW-DF2": [7.3, 8.4, 9.2], "r²SCAN+rVV10": [6.4, 7.7, 8.6], "optB88-vdW": [7.0, 8.2, 9.0], "RPBE": [11.3, 11.7, 12.1], "range": [4.9, 4.0, 3.5], "range_without_RPBE": [0.9, 0.7, 0.6]}}, "from_the_gas": {"about": "Of an ideal gas that is trapped at every collision, and then either leaves or takes this step, on 15 sites a nm². It assumes a free way to where the path begins, which may be a ready hole in the layer, so the real chance may be orders of magnitude lower.", "collisions_per_site_and_s_at_10_Pa": [9300.0, 8500.0, 7800.0], "log10_chance_per_collision_if_the_way_in_is_free": {"rev-vdW-DF2": [-3.8, -3.9, -3.9], "r²SCAN+rVV10": [-3.8, -3.9, -3.9], "optB88-vdW": [-3.2, -3.4, -3.5], "RPBE": [-14.6, -12.8, -11.5], "range": [11.4, 9.4, 8.0], "range_without_RPBE": [0.6, 0.5, 0.4]}}}, "in_rev-vdW-DF2": {"apart": {"SiH3N(CH3)2*": "N to 1 Si", "H*": "H to 1 Si"}, "along_the_path": {"before": {"eV_against_the_top_on_the_structures_mesh": -0.33, "parting_Si10–H13_Å": 1.53, "bonded": "no bond to the slab"}, "top": {"eV_against_the_top_on_the_structures_mesh": 0.0, "parting_Si10–H13_Å": 1.77, "bonded": "Si to 1 Si; H to 1 Si"}, "after": {"eV_against_the_top_on_the_structures_mesh": -0.06, "parting_Si10–H13_Å": 2.36, "bonded": "Si to 1 Si; H to 1 Si"}}, "at_the_top": {"bonds_to_the_slab_Å": {"Si10–Si(s)": [2.6], "H13–Si(s)": [1.63]}, "own_bonds_Å": {"C1–N5": 1.45, "N5–C6": 1.45, "N5–Si10": 1.72, "Si10–H11": 1.5, "Si10–H12": 1.5, "Si10–H13": 1.77}, "bader_charge_e": -0.27, "bader_charges_e": {"C1": 0.35, "N5": -1.44, "C6": 0.35, "Si10": 2.47}, "work_function_eV": {"the_layer_alone": 4.27, "with_it": 4.09}, "wavenumbers_cm-1": "96i 40 51 82 113 135 173 218 272 309 357 384 648 660 685 756 838 905 987 1055 1077 1121 1176 1272 1393 1409 1419 1428 1440 1462 1497 2042 2117 2831 2861 2915 2939 2999 3006", "to_the_nearest_spectators_Å": ["H9–H(l) 2.24", "H11–H(l) 2.25", "Si10–H(l) 3.09"], "structure_Å": "C1 0.00 0.00 3.65; H2 -0.37 -0.23 4.67; H3 -0.84 0.44 3.08; H4 0.79 0.76 3.75; N5 0.52 -1.20 3.01; C6 -0.42 -2.30 2.99; H7 -1.37 -2.02 2.49; H8 -0.66 -2.63 4.02; H9 0.01 -3.15 2.45; Si10 1.91 -1.13 2.00; H11 3.10 -0.65 2.76; H12 2.10 -2.53 1.48; H13 1.62 0.54 1.48; Si(s) 1.49 0.31 -0.13; H(l) -0.90 -5.19 2.25; H(l) 3.78 1.46 2.39; H(l) 4.54 -2.66 2.52"}}, "notes": ["Some of the clean face's values are from a cell of another width.", "In RPBE the reactant lies above the free molecule at this structure, so barriers and rates from that state mean little there."], "doubts": ["The barrier to getting through the layer from the gas has no estimate here, and may be what limits this step.", "Some of these results are doubtful; see the notes after them."], "notes_on_the_results": {"doubts": ["In rev-vdW-DF2 1 of 4 starts of SiH3N(CH3)2* didn't stay as they were. The lowest of those bonded to a spectator, or changed or pushed off one, 0.16 eV below the given state, which may be short-lived.", "In rev-vdW-DF2 2 of 4 starts of H* didn't stay as they were. The lowest of those bonded to a spectator, or changed or pushed off one, 0.05 eV below the given state, which may be short-lived."]}, "run_times": ["a search for a fragment's layers with the learned potential PET-MAD (172 atoms): 1,796 s on 16 vCPUs (AMD EPYC).", "anneals by molecular dynamics, and relaxations with a learned potential, and not DFT (148 atoms): 67 s on one shared H100.", "relaxations with a learned potential, and not DFT (148 atoms): 3 s on one shared H100.", "rev-vdW-DF2 relaxation of a slab in our DFT code, 5 runs (148 atoms): 180 to 809 s each on 16 vCPUs (AMD EPYC, Intel Xeon).", "rev-vdW-DF2 single point on a slab in our DFT code, with a search for lower electronic states, 3 runs (148 to 161 atoms): 31 to 351 s each on 16 vCPUs (AMD EPYC, Intel Xeon).", "a search for a fragment's poses with the learned potential PET-MAD (125 atoms): 929 s on 16 vCPUs (AMD EPYC).", "a search for a step's saddles with the learned potential PET-MAD, 2 runs (125 to 161 atoms): 2,833 to 3,864 s each on 16 vCPUs (AMD EPYC).", "a search for a fragment's poses among spectators with the learned potential PET-MAD (161 atoms): 1,442 s on 16 vCPUs (AMD EPYC).", "rev-vdW-DF2 search for a saddle and its ends in our DFT code, with the learned potential PET-MAD choosing the steps (161 atoms): 2,547 s on 16 vCPUs (AMD EPYC).", "r²SCAN+rVV10 single point on a slab in our DFT code, with a search for lower electronic states, 2 runs (148 to 161 atoms): 110 to 116 s each on 16 vCPUs (AMD EPYC).", "optB88-vdW single point on a slab in our DFT code, with a search for lower electronic states, 2 runs (148 to 161 atoms): 46 to 76 s each on 16 vCPUs (AMD EPYC, Intel Xeon).", "RPBE single point on a slab in our DFT code, with a search for lower electronic states, 2 runs (148 to 161 atoms): 28 to 46 s each on 16 vCPUs (AMD EPYC).", "rev-vdW-DF2 force constants of an adsorbate by finite differences in our DFT code, 3 runs (161 atoms): 649 to 947 s each on 16 vCPUs (Intel Xeon)."]}